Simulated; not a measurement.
{"step": "MoH2(EtCp)2* → MoH(EtCp)2* + H*", "covered_by": "(EtCp)*, 3 in the cell, or 1.7 a nm²", "abbreviations": {"EtCp": "ethylcyclopentadienyl, C7H9"}, "face": "Mo(110)", "about": "Part of a network of reactions for the thermal atomic layer deposition of Mo on itself. The slab was cut from the crystal at rev-vdW-DF2's lattice (a = 3.149 Å), and is 6.7 Å thick, with its lowest 50% of atoms held. In rev-vdW-DF2's tests of this slab with Cl, CO and an adatom, a finer k-mesh than the energies' moved an energy of adsorption by up to 0.03 eV (1.5%), a wider cell (where the site was the same) by 0.02 eV (0.8%), and more held layers by 0.02 eV (0.9%), where the percentages are of those energies' mean size. ", "method": "Plane-wave PAW DFT in our DFT code. rev-vdW-DF2 made the structures and vibrations, from starts that learned potentials proposed, and r²SCAN+rVV10, optB88-vdW and RPBE are single points on those structures. optB88-vdW is close kin to rev-vdW-DF2, so their agreement shows little. RPBE has no dispersion, so it binds large fragments too weakly, to the slab and to each other. A star marks what is adsorbed. Energies are electronic, with no zero-point energy unless they say so. PET-MAD ran with D3 dispersion. The slab is Mo100, with its lowest 50 atoms held, in a cell of 1.75 nm² by 27.5 Å, with a dipole correction. Its k-mesh is 2×2 shifted for structures and 3×3 for energies, which are extrapolated from a Gaussian smearing of 0.2 eV. Each energy had a search for lower electronic states. rev-vdW-DF2's also tested for a magnet, and the other methods have spin only where it found one. In a bond or a structure the slab's atoms are marked (s) and the layer's (l), and z is from the slab's highest atom under the layer alone. Atoms count as bonded within 1.22 times the sum of their covalent radii plus 0.1 Å, and hollows of different stacking aren't told apart. Wavenumbers are with the slab held still, so by the reduced mass the stretch of a bond to one of its atoms is too low, by up to about half where that atom is much the lighter. The layer is held still too, so the stretch of a heavy atom's bond to one of its light atoms can be several times too low. The layer's copies are spectators, and whatever the equation names is added to them. Every structure has that same count, which stay whole on the slab but are arranged anew, and its energy is taken against the layer alone, as its own search arranged it, which needn't be the lowest way. What is added can squeeze the spectators into the rest of a small cell, which can cost more than on a wide face at this coverage. Only a metal atom that is added, bare or in a complex, may bond to spectators, and not if one of its ligands is their like. Any other bond to one counts as another species, and so as another step. Whether such a layer would form, or last at a process's temperature, isn't tested here. Each reactant and product is at its lowest found, in a cell of its own with the whole layer. But MoH2(EtCp)2* was sought by landing the free molecule, so a lower form may lie behind a barrier. A path may pass through such a form, and the values still count from the given one.", "the_layer_alone_in_rev-vdW-DF2": {"copies_by_their_bonds": {"C to 1 Mo; C to 2 Mo (×4)": 3}}, "search": "The learned potential PET-MAD began 18 scans and 40 guesses with the bonds half made, tried tops in 80 further arrangements of the spectators, and refined the lowest. DFT tried 3 of its lowest paths, and a lower one may exist. Moves between sites, of the spectators too, are taken to be faster than the step.", "known_errors": ["Against 15 barriers of small molecules on Ru, Rh, Ir and NiAl, derived from measurements (three are those of functionals that match molecular beams, one of them RPBE), the mean absolute error was 0.41 eV (46% of the mean size) in rev-vdW-DF2, 0.50 (55%) in r²SCAN+rVV10, 0.35 (39%) in optB88-vdW and 0.16 (18%) in RPBE. On average rev-vdW-DF2 put the 7 from the gas 0.56 eV (77%) too low, the 5 splittings on the surface 0.29 eV (31%) too low and the 3 recombinations 0.28 eV (22%) too high. In rev-vdW-DF2, 29 differences between them of over 0.2 eV (0.87 on average) were 58% off, and 86% had the right sign. So rev-vdW-DF2 missed our pass mark (0.2 eV and 25%, with differences under 50% off and 85% right in sign). RPBE met it. Trends between faces are barely tested. No measured case had a halogen, a precursor or a large ligand, or was on Mo or a silicide.", "In all 26 whole reactions that were checked against tabulated enthalpies (of metal halides, carbonyls and RuO₄), all four methods put the way from the gaseous precursor to the film too far uphill, by a mean 1.6 to 1.9 eV a molecule (47% to 57% of the mean size). Their spread doesn't show this error, and how it's shared among the steps is unknown.", "That check is of clean faces. Among spectators only two values were checked, water's binding among O on Ru and CO's barrier to burning among O on Rh (with 0.44 of a layer, against the measured 0.5), and the mean absolute error was 0.18 eV (20% of the mean size) in rev-vdW-DF2, 0.33 (37%) in r²SCAN+rVV10, 0.18 (21%) in optB88-vdW and 0.27 (30%) in RPBE. These are too few for a pass.", "A lower arrangement may exist. A fragment that is no step's reactant has seldom had such a start.", "Of 161 random states and tops on covered faces, a search twice as long from another seed found one lower by over 0.1 eV for 29 (18%), by 1.12 eV at most, and only a higher one for 25. It found one for 1 of the 2 that had none.", "In 14 random cases with no spin in the narrower cells, VASP's r²SCAN+rVV10 gave the saddles' heights over their two ends within 0.008 eV of this program's on average (1.0% of their mean size), and 0.04 eV at worst."], "outcome": "The top is a saddle that was converged on DFT's forces, with a negative curvature along its mode. DFT relaxations from its two sides gave the structures before and after it. Those could stop at 0.05 eV/Å, so either may be a shelf and no true minimum.", "top_above_the_reactants_eV": {"covered": {"rev-vdW-DF2": 0.18, "r²SCAN+rVV10": 0.2, "optB88-vdW": 0.19, "RPBE": 0.12, "range": "0.08 eV, 46% of their mean size (0.02 eV without RPBE)"}, "clean": {"rev-vdW-DF2": 0.16, "r²SCAN+rVV10": 0.18, "optB88-vdW": 0.16, "RPBE": 0.21}}, "top_above_the_free_molecule_eV": {"covered": {"rev-vdW-DF2": -3.75, "r²SCAN+rVV10": -4.21, "optB88-vdW": -3.7, "RPBE": -0.32, "range": "3.89 eV, 130% of their mean size (0.51 eV without RPBE)", "signs": "agree"}, "clean": {"rev-vdW-DF2": -4.62, "r²SCAN+rVV10": -5.05, "optB88-vdW": -4.43, "RPBE": -1.96}}, "rise_of_the_top_from_the_clean_face_eV": {"rev-vdW-DF2": 0.86, "r²SCAN+rVV10": 0.84, "optB88-vdW": 0.73, "RPBE": 1.64, "range": "0.91 eV, 89% of their mean size (0.13 eV without RPBE)", "signs": "agree"}, "entrance": "PET-MAD pressed the molecule through the layer onto the slab and lifted it off in several ways, and DFT relaxed only the highest point of the lowest one or two, with the height of its centre held and springs that keep its bonds from stretching far, which can raise it. A point whose layer then moved by over 0.8 Å is passed over, so the easiest way in may be lower. It lay 6.6 Å from the slab, and at -0.08 eV against the free molecule in rev-vdW-DF2. So no clear barrier over the gas was seen, but the potential may hide one further in.", "rates": {"about": "By transition-state theory, at kT/h over the highest in free energy of the top and the two sides, with no tunnelling, diffusion or count of equivalent paths. Where two fragments meet, a constant is per site, and is to be multiplied by both coverages. The adsorbate's atoms vibrate harmonically on a rigid slab, with imaginary modes and those under 50 cm⁻¹ raised to that, which understates the entropy of what is loosely bound. They leave out the layer's own vibrations and the entropy of its arrangements. The products apart have no energy here, so no rise to them is counted.", "°C": [200, 300, 400], "forward": {"rev-vdW-DF2_zero_point_change_to_the_top_eV": -0.05, "rev-vdW-DF2_prefactor_over_the_top_at_300_°C_per_s": "6.2e+12", "log10_rate_constant_per_s": {"rev-vdW-DF2": [11.4, 11.7, 11.9], "r²SCAN+rVV10": [11.2, 11.5, 11.8], "optB88-vdW": [11.2, 11.6, 11.8], "RPBE": [12.0, 12.2, 12.3], "range": [0.8, 0.7, 0.5], "range_without_RPBE": [0.2, 0.2, 0.1]}}, "from_the_gas": {"about": "Of an ideal gas that is trapped at every collision, and then either leaves or takes this step, on 15 sites a nm². It assumes a free way to where the path begins, which may be a ready hole in the layer, so the real chance may be orders of magnitude lower.", "collisions_per_site_and_s_at_10_Pa": [4800.0, 4400.0, 4000.0], "log10_chance_per_collision_if_the_way_in_is_free": {"rev-vdW-DF2": [0.0, 0.0, 0.0], "r²SCAN+rVV10": [0.0, 0.0, 0.0], "optB88-vdW": [0.0, 0.0, 0.0], "RPBE": [-1.4, -2.2, -2.7], "range": [1.4, 2.2, 2.7], "range_without_RPBE": [0.0, 0.0, 0.0]}}}, "in_rev-vdW-DF2": {"apart": {"MoH2(EtCp)2*": "Mo to 4 Mo; C to 1 Mo (×2); C to 3 Mo; C to 2 Mo (×2); H to 1 Mo (×2)"}, "along_the_path": {"before": {"eV_against_the_top_on_the_structures_mesh": -0.12, "parting_Mo1–H34_Å": 1.86, "bonded": "Mo to 4 Mo; C to 1 Mo (×2); C to 3 Mo; C to 2 Mo (×2); H to 1 Mo (×2)"}, "top": {"eV_against_the_top_on_the_structures_mesh": 0.0, "parting_Mo1–H34_Å": 2.44, "bonded": "Mo to 4 Mo; C to 1 Mo (×2); C to 3 Mo (×2); C to 2 Mo; H to 2 Mo; H to 1 Mo"}, "after": {"eV_against_the_top_on_the_structures_mesh": -0.22, "parting_Mo1–H34_Å": 3.45, "bonded": "Mo to 4 Mo; C to 1 Mo (×2); C to 3 Mo (×2); C to 2 Mo; H to 3 Mo; H to 1 Mo"}}, "at_the_top": {"bonds_to_the_slab_Å": {"Mo1–Mo(s)": [2.62, 2.7, 2.84, 3.21], "C9–Mo(s)": [2.12], "C10–Mo(s)": [2.38, 2.42, 2.54], "C12–Mo(s)": [2.24, 2.43], "C14–Mo(s)": [2.18], "C16–Mo(s)": [2.33, 2.59, 2.68], "H34–Mo(s)": [1.87, 2.05], "H35–Mo(s)": [1.9]}, "own_bonds_Å": {"C2–C6": 1.53, "C6–C9": 1.51, "C9–C10": 1.5, "C10–C12": 1.53, "Mo1–C14": 2.34, "C12–C14": 1.52, "C9–C16": 1.49, "C14–C16": 1.52, "C18–C22": 1.53, "Mo1–C25": 2.39, "C22–C25": 1.5, "Mo1–C26": 2.39, "C25–C26": 1.43, "Mo1–C28": 2.38, "C26–C28": 1.42, "Mo1–C30": 2.34, "C28–C30": 1.43, "Mo1–C32": 2.34, "C25–C32": 1.44, "C30–C32": 1.43, "Mo1–H35": 1.8}, "bader_charge_e": -1.85, "bader_charges_e": {"Mo1": 0.79, "C2": 0.02, "C6": 0.07, "C9": -0.19, "C10": -0.39, "C12": -0.32, "C14": -0.36, "C16": -0.31, "C18": 0.03, "C22": 0.07, "C25": -0.11, "C26": -0.12, "C28": -0.14, "C30": -0.13, "C32": -0.16}, "work_function_eV": {"the_layer_alone": 3.53, "with_it": 3.26}, "wavenumbers_cm-1": "281i 46 72 83 91 98 109 122 135 145 172 173 195 219 228 233 238 247 291 321 324 343 345 374 393 418 458 464 556 570 576 626 640 678 711 737 745 754 762 769 776 804 806 821 832 843 872 889 892 929 932 969 973 997 1017 1019 1034 1045 1048 1053 1062 1108 1135 1140 1179 1192 1226 1239 1246 1252 1258 1285 1299 1346 1347 1351 1358 1369 1391 1424 1429 1430 1439 1440 1449 1455 1465 2890 2900 2906 2934 2938 2939 2947 2950 2963 2995 3000 3005 3010 3056 3117 3130 3144 3148", "to_the_nearest_spectators_Å": ["H8–H(l) 1.84", "H11–H(l) 1.89", "H31–H(l) 2.17"], "structure_Å": "Mo1 0.00 0.00 2.03; C2 4.60 -1.62 4.57; H3 3.92 -0.78 4.80; H4 3.99 -2.53 4.49; H5 5.28 -1.73 5.42; C6 5.37 -1.34 3.27; H7 6.14 -2.13 3.12; H8 5.92 -0.40 3.40; C9 4.50 -1.30 2.04; C10 3.90 -2.63 1.66; H11 4.44 -3.47 2.13; C12 2.38 -2.51 1.82; H13 1.83 -3.23 2.44; C14 2.09 -1.06 2.16; H15 1.79 -0.93 3.21; C16 3.39 -0.33 1.84; H17 3.49 0.68 2.27; C18 2.05 1.80 4.96; H19 2.95 1.84 5.60; H20 2.37 1.82 3.91; H21 1.48 2.73 5.15; C22 1.22 0.56 5.27; H23 1.85 -0.35 5.21; H24 0.87 0.60 6.32; C25 0.01 0.38 4.40; C26 -0.76 1.42 3.80; H27 -0.49 2.48 3.81; C28 -1.90 0.86 3.17; H29 -2.68 1.40 2.65; C30 -1.85 -0.55 3.36; H31 -2.58 -1.27 3.01; C32 -0.67 -0.85 4.11; H33 -0.36 -1.84 4.43; H34 -0.53 -2.27 1.32; H35 1.07 1.43 1.84; Mo(s) -1.09 -1.14 -0.06; Mo(s) -1.89 1.45 -0.12; Mo(s) 1.70 -1.04 0.02; Mo(s) 0.76 1.56 -0.04; Mo(s) 4.53 -1.04 -0.06; Mo(s) 2.65 -3.56 -0.13; Mo(s) 5.34 -3.67 -0.16; Mo(s) 3.49 1.49 -0.12; Mo(s) -0.10 -3.63 -0.16; H(l) 5.60 1.26 2.66; H(l) 3.71 -4.58 3.46; H(l) -3.89 -2.93 2.50"}}, "doubts": ["Some of these results are doubtful; see the notes after them."], "notes_on_the_results": {"doubts": ["MoH2(EtCp)2* has a ring that lies on the surface, and holds its Mo by only one carbon, so it's well on the way to splitting.", "MoH2(EtCp)2* on the clean face has a ring that lies on the slab, and holds its Mo by only one carbon, so it's well on the way to splitting.", "On PET-MAD 36 of 112 starts of MoH2(EtCp)2* on the clean face broke up, so it may split as it lands. Its state is only the lowest that stayed whole."]}, "run_times": ["a search for a fragment's layers with the learned potential PET-MAD (244 atoms): 8,285 s on 16 vCPUs (AMD EPYC).", "anneals by molecular dynamics, and relaxations with a learned potential, and not DFT (148 atoms): 124 s on one shared H100.", "relaxations with a learned potential, and not DFT (148 atoms): 2 s on one shared H100.", "rev-vdW-DF2 relaxation of a slab in our DFT code, 4 runs (148 atoms): 257 to 449 s each on 16 vCPUs (AMD EPYC).", "a run of our DFT code that needed more memory, 2 runs (148 to 183 atoms): 353 to 380 s each on 16 vCPUs (AMD EPYC, Intel Xeon).", "rev-vdW-DF2 single point on a slab in our DFT code, with a search for lower electronic states, 2 runs (148 to 183 atoms): 288 to 445 s each on 32 vCPUs (AMD EPYC).", "a search for a fragment's poses with the learned potential PET-MAD (135 atoms): 2,221 s on 16 vCPUs (Intel Xeon).", "a search for a step's saddles with the learned potential PET-MAD, 2 runs (135 to 183 atoms): 1,314 to 1,664 s each on 16 vCPUs (AMD EPYC, Intel Xeon).", "a search for a fragment's poses among spectators with the learned potential PET-MAD (183 atoms): 2,148 s on 16 vCPUs (Intel Xeon).", "rev-vdW-DF2 search for a saddle and its ends in our DFT code, with the learned potential PET-MAD choosing the steps (183 atoms): 3,368 s on 16 vCPUs (Intel Xeon).", "r²SCAN+rVV10 single point on a slab in our DFT code, with a search for lower electronic states, 2 runs (148 to 183 atoms): 324 to 438 s each on 16 vCPUs (AMD EPYC).", "optB88-vdW single point on a slab in our DFT code, with a search for lower electronic states, 2 runs (148 to 183 atoms): 126 to 528 s each on 16 vCPUs (AMD EPYC, Intel Xeon).", "RPBE single point on a slab in our DFT code, with a search for lower electronic states, 2 runs (148 to 183 atoms): 136 to 138 s each on 16 vCPUs (AMD EPYC).", "rev-vdW-DF2 single point on a slab in our DFT code, with a search for lower electronic states (148 atoms): 85 s on 16 vCPUs (AMD EPYC).", "rev-vdW-DF2 force constants of an adsorbate by finite differences in our DFT code, 6 runs (183 atoms): 1,662 to 2,122 s each on 16 vCPUs (AMD EPYC, Intel Xeon)."]}